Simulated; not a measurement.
{"formula": "BaHfS3", "space_group": "R-3c", "property": "orbital make-up of the electronic states", "method": {"name": "r²SCAN, with Löwdin's projections of the states", "program": "our DFT code", "known_error": "In our tests on 61 crystals, our DFT code and VASP agreed within 0.05 eV on a centre and 1 point on a share nine times in ten, but another choice of orbitals often changes a share by 10 to 60% of itself, and typically moves a centre by 0.1 eV, or by 0.3 for an early metal's d and 0.7 for a metal's p."}, "notes": ["Our DFT code projects the states on free atoms' orbitals, made orthogonal by Löwdin's method, and our own script averages over energy, so counts and shares are approximate.", "A shell's centre is the mean energy of the middle 80% of its filled states, over all its element's atoms, and its marks are the means around their 10% and 90% points. Its count includes its share of the bonds, so a formally empty shell has one too.", "Energies are from the valence-band top, and states are counted down to −17 eV. A shell may have gaps between its marks, so its centre is a mean and needn't be a level. Weight in a distant band can pull a mark far out, and the centre too.", "The shares of the highest filled and the lowest empty state are means over any states that are degenerate with them. Those within 0.3 eV can differ, since a flatter band nearby can outweigh that state.", "The rest of the states lies in shells that aren't named, such as most elements' outer s, or in no orbital, as between the atoms. Most metals' empty p shells aren't projected on, so their neighbours' counts and shares take in part of that weight.", "The empty d shell of Ba is projected on for the shares, and not for the counts.", "The d shell of Ba is wide enough to take in part of the neighbours' states, so its weight in the filled states can be too high.", "These states are calculated without spin–orbit coupling, which would split Ba 5p and Hf 5d.", "The remaining notes are on the crystal's structure and ground state.", "The gap in r²SCAN is typically 20 to 30% too narrow, by our tests.", "With spin–orbit coupling a gap in r²SCAN is usually too narrow, so it needn't be nearer the real one than the gap without."], "caution": "The crystal's structure or ground state is in some doubt; see the notes after the results.", "structure": {"cell": {"a": 7.092, "c": 17.005}, "sites": [["Ba", "6a", 0, 0, 0.25], ["Hf", "6b", 0, 0, 0], ["S", "18e", 0.4467, 0, 0.25]], "relaxed_in": "r²SCAN", "starting_structure": "a calculated one from the Alexandria database"}, "values": {"filled_shells": {"Ba 5p": {"electrons_per_atom": 6.0, "centre_eV": -12.18, "lower_mark_eV": -12.9, "upper_mark_eV": -11.3}, "Hf 5d": {"electrons_per_atom": 2.7, "centre_eV": null, "lower_mark_eV": null, "upper_mark_eV": -1.5}, "S 3p": {"electrons_per_atom": 4.9, "centre_eV": -2.05, "lower_mark_eV": -3.9, "upper_mark_eV": -0.5}}, "shares_within_0.3_eV_of_the_valence_band_top_percent": {"S 3p": 92, "Ba 5d": 5, "Hf 5d": 1, "the rest": 2}, "shares_within_0.3_eV_of_the_conduction_band_bottom_percent": {"Hf 5d": 85, "S 3p": 6, "Ba 5d": 5, "the rest": 4}, "shares_of_the_highest_filled_state_percent": {"S 3p": 98, "the rest": 2}, "shares_of_the_lowest_empty_state_percent": {"Hf 5d": 86, "Ba 5d": 8, "S 3p": 2, "the rest": 4}}, "ground_state": {"method": "r²SCAN", "program": "our DFT code", "energy_above_hull_meV_per_atom": 7, "magnetic_order": "none"}, "notes_on_the_results": {"notes": ["Part of Hf 5d lies far down, among the s bands, which pull its lower mark down to −11.7 eV, and can pull its centre too, which comes out at −3.80 eV, so neither is given as a value.", "The highest energy at which Ba 5p holds most of the states is −11.97 eV, with no empty range between that and the next filled states.", "The remaining notes are on the crystal's structure and ground state.", "The crystal lies 7 meV per atom above another structure of this formula, one from the Materials Project in space group Pnma."]}, "run_times": {"this_property": ["Our DFT code, r²SCAN single point with density of states, 2 runs (10 atoms, 5×5×5 k-mesh, 10×10×10 k-mesh for the density of states): 16 to 17 s each on 16 vCPUs (AMD EPYC).", "Of these, the runs added for the analysis of the shells (methods run: r²SCAN) used 4.3 vCPU-minutes.", "Of these, the runs added for the analysis of the band edges (methods run: r²SCAN) used 4.5 vCPU-minutes.", "A calculation may also rest on runs that weren't added for it."]}}